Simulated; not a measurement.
{"formula": "RaCuFeF7", "space_group": "C2", "property": "refractive index and optical absorption", "method": {"name": "r²SCAN+U by independent particles, moved to HSE06's gap, without excitons, local fields, phonons or spin–orbit coupling", "program": "dft", "known_error": "We have no test on magnets, and in our tests on 54 other crystals with direct gaps over 1.2 eV, it missed the refractive index measured below the gap by 3% on average."}, "notes": ["The onsets share the error of HSE06's gap. In our tests on 44 magnetic insulators of 3d metals, HSE06 missed the measured gap, mostly an edge of absorption, by 0.7 eV on average, and was usually too wide.", "The remaining notes are on the crystal's structure and ground state.", "Nearly all the compounds of Ra from which the hull is built are copies of like elements' compounds, so a missing competing phase is likelier than usual.", "r²SCAN+U can choose the wrong magnetic order, or give one to a crystal that really has none."], "caution": "Some of these results are doubtful; see the notes after them.", "values": {"refractive_index_at_long_wavelengths": 1.55, "electronic_permittivity": 2.41, "refractive_index_at_589_nm": 1.57, "refractive_index_at_589_nm_by_polarisation": {"along b": 1.56, "at 16° from c": 1.56, "at 12° from a": 1.58}, "birefringence_at_long_wavelengths": 0.024, "birefringence_at_589_nm": 0.026, "abbe_number": 64, "onset_of_direct_absorption_at_1_per_μm_eV": 4.36, "onset_above_band_gap_eV": 0.06, "onset_of_direct_absorption_at_10_per_μm_eV": 5.78, "direct_absorption_at_589_nm_per_μm": 0, "efficiency_of_an_ideal_solar_cell_0.5_μm_thick_by_direct_absorption_percent": 0.0}, "structure": {"cell": {"a": 10.831, "b": 10.112, "c": 5.695, "beta": 118.92}, "sites": [["Ra", "2a", 0, 0, 0], ["Ra", "2b", 0, 0.3733, 0.5], ["Cu", "4c", 0.1841, 0.5859, 0.1297], ["Fe", "4c", 0.1918, 0.7962, 0.644], ["F", "2a", 0, 0.5112, 0], ["F", "2b", 0, 0.8768, 0.5], ["F", "4c", 0.1247, 0.7463, 0.2754], ["F", "4c", 0.1264, 0.2319, 0.2547], ["F", "4c", 0.1332, 0.6367, 0.7465], ["F", "4c", 0.135, 0.1425, 0.7603], ["F", "4c", 0.2448, 0.8903, 0.9758], ["F", "4c", 0.2491, 0.9643, 0.5353]], "relaxed_in": "r²SCAN+U (U = 2.5 eV on Fe)", "starting_structure": "a guess, made by putting other elements into another crystal's structure, with its cell estimated from like compounds, by learned potentials and a fit to DFT's volumes"}, "ground_state": {"method": "r²SCAN+U", "program": "dft", "energy_above_hull_meV_per_atom": 0, "magnetic_order": "antiferromagnetic"}, "notes_on_the_results": {"notes": ["Every transition is moved up by 2.89 eV, which makes the least direct gap 4.30 eV, as in HSE06. That is also its band gap.", "The transition across r²SCAN+U's least direct gap is forbidden or nearly so: its Kane energy 2|p|²/m is under 0.01 eV. No transition at that point up to 3.0 eV higher has a mean Kane energy of 1 eV.", "Some polarisation reaches 1 per μm at 4.35 eV, but from 4.49 to 5.05 eV none does, and only at 5.09 eV do they all. The first polarisation lies along b and the last along b, 0° apart. In between, the strongest absorption falls back to 0.00 per μm, at 4.70 eV.", "Up to 11 eV, the mean ε₂, smoothed by 0.1 eV, has peaks of 0.61 at 5.9 eV, 0.39 at 6.6 eV, 1.4 at 8.4 eV and 1.0 at 9.9 eV.", "The shift exceeds the gap that it corrects, so the strength of the absorption near the edge is uncertain. Where that absorption is strong, the index is uncertain too, even at long wavelengths. In a magnet one shift for all transitions is crude, and those within an ion's own shell, which colour many such crystals, are missing.", "A weaker band lies below the main absorption, and the onset at 1 per μm may be either's.", "The remaining notes are on the crystal's structure and ground state.", "The crystal has moments on Cu, which has no U, and in our tests on such compounds the gap in r²SCAN+U was typically a third of HSE06's."]}, "run_times": {"this_property": ["HSE06 single point with band energies (40 atoms, 12 k-points, bands at 1 k-point, spin-polarised): 1.8 min on 32 vCPUs (Intel Xeon).", "r²SCAN+U single point with independent-particle optics, 2 runs (40 atoms, 72 k-points, spin-polarised): 3.5 min (1 k-point for the optics, 91 empty bands) and 2.1 h (158 empty bands, k·p interpolation between the k-points) on 16 vCPUs.", "Together these used 35 vCPU-hours."]}}